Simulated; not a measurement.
{"material": "amorphous SiO₂/largely crystalline HfO₂ with an oxide layer of V, at 3.6×10¹⁴ cations/cm²", "family": "thinner and thicker dipole layers between amorphous silica and largely crystalline hafnia", "design": {"dopant": "V", "codopant": null, "share": 50, "cations": 4}, "added_cations_1e14_per_cm2": {"V": 3.63}, "method": "Learned potentials made this structure. NEP89 quenched the two films, and PET-MAD relaxed them, and then, with every mass set to 25 u, melted the middle of the stack at 5000 K, held it at 3200 K for 4.5 ps, cooled it to 1400 K in 9 ps and then to 100 K, and relaxed it. r²SCAN at 500 eV (PAW, Γ point, dipole correction) then relaxed it for up to 12 steps, towards 0.12 eV/Å. Atoms tagged 0 stayed where the potentials put them, and those tagged 2 moved as one body. The undoped stacks' and crystalline oxides' values were calculated beforehand in the DFT code, with the same PAW files. A threshold shift is the vacuum step of a blank, which is the same stack with a layer of HfO₂, less this stack's. The blank's layer has as many cations as this one. What HSE06 adds to the blank is taken from a blank with eight. No cell was tested for whether bonds still join the silica to the hafnia.", "check_against_measurements": "At this dose the method failed its check. With La, Al and Y, mean shifts from the blank were 0.165 V off, where predicting no shift gives 0.166, though the three came out in the measured order. From the stack with no layer, which wasn't the check's zero, they were 0.05 V off. The measured values were interpolated or scaled from other doses, and the other elements and quantities are unchecked at this one. No measured shift was compared for V.", "limits": "There is no silicon channel, gate metal or fixed charge, and the layer was put at the interface by hand. The potentials have no explicit long-range electrostatics. PET-MAD's energies favour large dipoles more than r²SCAN's do, so it probably exaggerates differences between layers. The slab's free faces can set its gap. The melt's height is fixed by an assumed volume for each oxide, which the added thickness mostly repeats.", "note": "This is one small glass. Its step scatters from glass to glass by 0.6 to 1.2 V, depending on the layer, so only the mean of many is a prediction. A state's shares are as the DFT code divides it among the atoms, and another division would give other shares.", "zero_of_the_shifts": "The blank only adds HfO₂ to HfO₂, which should shift nothing, yet its vacuum step lies 0.21 ± 0.05 V from that of the stack with no layer, for an unknown cause. So the zero of these shifts is unsure by about that much, and those from the blank were mostly more negative than the measured ones. This layer's mean shift is negative from the blank and positive from the stack with no layer, so the calculation doesn't show which way it moves a threshold.", "threshold_shift_of_all_cells_V": {"mean": -0.183, "standard_error": 0.064, "cells": 127, "mean_from_the_stack_with_no_layer": 0.032}, "r2SCAN": {"vacuum_step_hafnia_less_silica_eV": -1.764, "slab_gap_eV": 2.51, "highest_filled_state_shares": {"O": 0.95, "Si": 0.0, "Hf": 0.05, "V": 0.0}, "lowest_empty_state_shares": {"O": 0.2, "Si": 0.0, "Hf": 0.01, "V": 0.78}, "threshold_shift_V": -0.482, "largest_force_left_eV_per_angstrom": 0.11, "dopants": {"V": {"effective_coordination_number": 3.91, "oxygen_bond_angstrom": 1.719, "share_of_its_oxygens_on_Si": 0.2, "share_of_its_oxygens_on_Hf": 0.73}}, "Si_O_Si_bridges": 43, "oxygens_on_one_Si": 10, "O_O_bonds": 0}, "structure_from_the_learned_potentials": {"cell_angstrom": [10.5, 10.5, 28.0], "elements": "O O O O Si Si O Si Si Si Si O O Si O O O O Si O O O Si O O O Si Si O Si Si Si Si O O O O Si O O O Si O Si O O O O Si O O O O O O Si Si O Si O O O O O Si O O O O Si O O Hf O O O O O O O O O O O O O O Hf O Hf O Hf O O Hf O O O O O Hf Hf O Hf O O O O O Hf O Hf Hf Hf O Hf O Hf O Hf O O O O O O Hf Hf Hf O Hf O O O Hf Hf Hf O O O O Hf Hf O O V V O O O O O O O O V O V", "tags": "11100110101111110100100100100100010101110111101110000011010011101010010111211112112221122211221212112121222222211222121212121112221211212112111211111111111111", "positions_angstrom": [[10.19, 4.701, 9.164], [3.815, 5.611, 16.534], [8.577, 2.343, 19.111], [1.158, 9.436, 7.163], [10.282, 9.322, 7.97], [7.286, 5.775, 12.106], [4.335, 1.307, 12.773], [3.871, 9.848, 6.478], [3.276, 2.191, 13.558], [7.702, 5.45, 6.429], [3.671, 0.313, 9.354], [3.984, 6.909, 10.455], [9.825, 3.796, 13.612], [7.938, 0.261, 12.474], [5.512, 0.825, 16.212], [9.398, 7.758, 14.177], [6.388, 6.367, 6.23], [1.452, 3.388, 10.492], [8.786, 3.986, 8.822], [4.925, 8.612, 6.308], [2.658, 7.981, 12.346], [4.45, 1.598, 8.799], [5.206, 7.167, 6.99], [8.118, 1.869, 12.356], [5.641, 7.363, 8.556], [8.546, 9.056, 5.39], [2.785, 6.572, 11.482], [4.771, 2.083, 7.286], [7.656, 3.997, 5.694], [1.178, 4.806, 9.764], [1.164, 9.407, 5.552], [3.706, 4.853, 7.886], [9.131, 0.048, 5.792], [4.872, 4.91, 9.046], [3.899, 6.18, 6.95], [8.096, 3.432, 10.152], [9.299, 10.493, 7.422], [7.28, 2.901, 11.439], [0.732, 0.782, 17.674], [3.884, 3.571, 14.053], [9.624, 7.906, 7.509], [10.177, 10.049, 11.024], [3.189, 5.374, 12.441], [4.118, 0.337, 15.582], [4.6, 10.251, 10.563], [0.422, 7.996, 5.143], [2.372, 0.904, 10.124], [6.602, 6.214, 10.704], [5.312, 6.328, 9.749], [3.931, 3.467, 7.054], [6.352, 2.299, 7.154], [4.395, 0.877, 6.242], [0.125, 0.099, 5.086], [2.744, 9.601, 5.293], [6.387, 10.343, 12.463], [1.498, 1.899, 11.077], [9.46, 7.758, 5.873], [8.566, 10.037, 11.156], [7.792, 2.586, 6.5], [8.871, 6.288, 5.653], [6.806, 6.697, 13.308], [4.183, 9.76, 14.377], [6.002, 2.026, 10.956], [8.246, 1.367, 5.51], [5.315, 0.722, 11.648], [8.867, 2.793, 7.711], [1.954, 2.109, 12.638], [2.251, 5.004, 8.584], [7.91, 5.144, 8.034], [9.972, 9.262, 13.913], [3.472, 9.816, 8.065], [0.048, 9.389, 9.58], [2.992, 5.248, 14.434], [0.223, 9.363, 12.427], [1.355, 9.371, 22.911], [6.568, 8.881, 15.409], [5.536, 6.438, 18.449], [5.705, 3.703, 17.571], [2.909, 5.859, 19.266], [6.598, 5.872, 22.914], [2.983, 9.435, 19.335], [7.72, 2.507, 15.225], [1.67, 7.62, 21.094], [9.413, 9.376, 22.862], [9.409, 5.88, 22.869], [8.956, 5.87, 12.129], [0.032, 9.025, 18.325], [5.45, 0.623, 22.483], [4.2, 4.13, 20.901], [8.042, 5.876, 21.392], [6.155, 1.065, 18.607], [1.862, 5.562, 17.629], [4.2, 0.623, 20.896], [6.926, 4.125, 21.098], [9.172, 7.558, 18.727], [6.924, 0.624, 21.098], [10.36, 2.492, 15.831], [4.156, 5.883, 22.859], [10.472, 6.093, 18.063], [1.403, 6.114, 10.716], [5.454, 4.124, 22.486], [3.897, 7.671, 18.8], [6.924, 7.625, 21.101], [4.277, 0.478, 18.713], [1.673, 0.623, 21.094], [9.452, 0.624, 20.908], [9.412, 2.374, 22.863], [6.599, 9.375, 22.914], [1.67, 4.127, 21.089], [2.788, 9.372, 21.378], [4.157, 9.375, 22.851], [9.527, 0.415, 18.727], [7.579, 7.266, 15.043], [0.207, 0.622, 22.489], [9.451, 4.127, 20.909], [5.45, 7.624, 22.487], [3.012, 1.499, 15.071], [0.208, 4.123, 22.49], [2.081, 8.205, 15.044], [0.205, 7.621, 22.492], [8.116, 7.866, 17.094], [1.354, 5.869, 22.912], [6.477, 5.786, 15.959], [1.355, 2.376, 22.905], [6.904, 4.2, 12.323], [3.157, 2.084, 18.359], [7.08, 2.269, 17.29], [2.79, 5.874, 21.381], [8.04, 9.374, 21.39], [4.157, 2.375, 22.85], [9.485, 4.27, 18.781], [6.598, 2.374, 22.91], [5.227, 9.098, 18.169], [1.908, 4.25, 16.011], [8.042, 2.374, 21.389], [1.356, 9.344, 16.826], [2.789, 2.376, 21.376], [2.288, 7.597, 17.482], [0.895, 3.696, 18.317], [9.452, 7.621, 20.908], [8.265, 5.809, 19.312], [1.724, 2.414, 16.977], [6.903, 9.563, 17.196], [4.199, 7.623, 20.898], [3.197, 10.308, 16.836], [9.092, 3.441, 15.328], [9.901, 5.498, 13.606], [0.088, 1.126, 11.067], [8.327, 0.54, 17.132], [4.205, 6.931, 14.306], [8.686, 10.262, 13.799], [0.238, 9.777, 15.247], [8.158, 9.393, 19.236], [8.514, 3.871, 17.089], [1.039, 5.822, 13.866], [3.307, 8.293, 13.958], [9.014, 5.439, 15.126], [5.419, 5.352, 17.161]]}, "structure_after_r2SCAN": {"cell_angstrom": [10.5, 10.5, 28.0], "elements": "O O O O Si Si O Si Si Si Si O O Si O O O O Si O O O Si O O O Si Si O Si Si Si Si O O O O Si O O O Si O Si O O O O Si O O O O O O Si Si O Si O O O O O Si O O O O Si O O Hf O O O O O O O O O O O O O O Hf O Hf O Hf O O Hf O O O O O Hf Hf O Hf O O O O O Hf O Hf Hf Hf O Hf O Hf O Hf O O O O O O Hf Hf Hf O Hf O O O Hf Hf Hf O O O O Hf Hf O O V V O O O O O O O O V O V", "tags": "11100110101111110100100100100100010101110111101110000011010011101010010111211112112221122211221212112121222222211222121212121112221211212112111211111111111111", "positions_angstrom": [[10.166, 4.723, 9.166], [3.65, 5.33, 16.602], [8.327, 1.871, 19.081], [1.158, 9.436, 7.163], [10.282, 9.322, 7.97], [7.248, 5.632, 12.075], [4.152, 1.072, 12.696], [3.871, 9.848, 6.478], [3.146, 2.014, 13.485], [7.702, 5.45, 6.429], [3.688, 0.292, 9.338], [4.036, 6.762, 10.546], [9.769, 3.525, 13.56], [7.893, 0.138, 12.442], [5.223, 0.954, 15.802], [9.232, 7.552, 14.225], [6.388, 6.367, 6.23], [1.355, 3.235, 10.316], [8.786, 3.986, 8.822], [4.925, 8.612, 6.308], [2.607, 7.767, 12.385], [4.45, 1.598, 8.799], [5.206, 7.167, 6.99], [8.117, 1.733, 12.254], [5.641, 7.363, 8.556], [8.546, 9.056, 5.39], [2.804, 6.375, 11.517], [4.771, 2.083, 7.286], [7.656, 3.997, 5.694], [1.165, 4.724, 9.731], [1.164, 9.407, 5.552], [3.706, 4.853, 7.886], [9.131, 0.048, 5.792], [4.898, 4.887, 9.011], [3.899, 6.18, 6.95], [8.071, 3.374, 10.124], [9.299, 10.493, 7.422], [7.252, 2.787, 11.389], [0.502, 0.396, 17.691], [3.85, 3.305, 14.09], [9.624, 7.906, 7.509], [10.131, 9.884, 11.039], [3.144, 5.155, 12.482], [3.881, 0.193, 15.435], [4.633, 10.16, 10.491], [0.422, 7.996, 5.143], [2.38, 0.818, 10.127], [6.666, 6.122, 10.647], [5.349, 6.287, 9.733], [3.931, 3.467, 7.054], [6.352, 2.299, 7.154], [4.395, 0.877, 6.242], [0.125, 0.099, 5.086], [2.744, 9.601, 5.293], [6.333, 10.266, 12.48], [1.435, 1.796, 11.008], [9.46, 7.758, 5.873], [8.516, 9.891, 11.136], [7.792, 2.586, 6.5], [8.871, 6.288, 5.653], [6.682, 6.523, 13.262], [4.092, 9.511, 14.366], [5.931, 1.94, 10.984], [8.246, 1.367, 5.51], [5.263, 0.61, 11.638], [8.867, 2.793, 7.711], [1.862, 2.147, 12.543], [2.251, 5.004, 8.584], [7.91, 5.144, 8.034], [9.834, 9.042, 13.916], [3.472, 9.816, 8.065], [0.04, 9.299, 9.58], [2.923, 4.968, 14.457], [0.116, 9.139, 12.441], [1.069, 8.873, 22.822], [6.439, 8.615, 15.455], [5.364, 6.019, 18.48], [5.552, 3.318, 17.534], [2.622, 5.382, 19.191], [6.312, 5.375, 22.825], [2.669, 8.943, 19.207], [7.618, 2.124, 14.963], [1.384, 7.123, 21.005], [9.127, 8.878, 22.772], [9.123, 5.382, 22.78], [8.917, 5.687, 12.18], [-0.255, 8.599, 18.199], [5.164, 0.125, 22.394], [3.914, 3.632, 20.812], [7.756, 5.378, 21.303], [5.841, 0.474, 18.25], [1.585, 5.113, 17.556], [3.914, 0.125, 20.807], [6.639, 3.627, 21.009], [8.98, 7.065, 18.671], [6.638, 0.126, 21.009], [10.225, 2.123, 15.745], [3.87, 5.385, 22.77], [10.195, 5.611, 17.975], [1.414, 5.953, 10.764], [5.168, 3.627, 22.397], [3.632, 7.161, 18.682], [6.638, 7.127, 21.012], [3.959, 0.018, 18.696], [1.387, 0.125, 21.005], [9.166, 0.127, 20.819], [9.126, 1.876, 22.774], [6.313, 8.877, 22.825], [1.384, 3.629, 20.999], [2.502, 8.874, 21.289], [3.871, 8.878, 22.762], [9.257, 0.006, 18.64], [7.412, 6.99, 15.034], [-0.079, 0.125, 22.4], [9.165, 3.629, 20.82], [5.163, 7.126, 22.398], [2.696, 1.224, 14.892], [-0.078, 3.626, 22.401], [1.975, 8.002, 15.053], [-0.081, 7.124, 22.403], [7.849, 7.356, 17.104], [1.068, 5.372, 22.823], [6.28, 5.449, 15.91], [1.068, 1.879, 22.816], [6.854, 4.067, 12.289], [2.841, 1.656, 18.556], [6.738, 1.795, 16.921], [2.504, 5.377, 21.292], [7.754, 8.877, 21.301], [3.871, 1.878, 22.761], [9.189, 3.764, 18.687], [6.312, 1.876, 22.821], [4.86, 8.631, 17.995], [1.857, 3.803, 16.003], [7.756, 1.876, 21.3], [1.181, 8.992, 16.829], [2.503, 1.878, 21.287], [1.983, 7.156, 17.405], [0.62, 3.255, 18.214], [9.166, 7.124, 20.819], [8.012, 5.32, 19.226], [1.546, 1.974, 16.967], [6.695, 9.072, 17.326], [3.913, 7.125, 20.809], [2.992, 10.186, 16.748], [8.961, 3.068, 15.226], [9.821, 5.22, 13.649], [0.074, 0.95, 11.094], [8.066, 0.112, 17.046], [4.107, 6.675, 14.395], [8.606, 10.102, 13.771], [0.105, 9.52, 15.263], [7.894, 8.93, 19.168], [8.27, 3.362, 16.955], [0.956, 5.562, 14.007], [3.229, 8.039, 14.0], [8.866, 5.106, 15.108], [5.274, 4.973, 17.151]]}, "run_times": ["melt and quench of 2 cells with the learned potential PET-MAD, 64 runs (158 atoms): 4,164 to 5,514 s each on 4 vCPUs (AMD EPYC).", "r²SCAN relaxation, 128 runs (158 atoms): 107 to 878 s each on 16 vCPUs (AMD EPYC, Intel Xeon).", "HSE06 single point, 4 runs (158 atoms): 490 to 1,251 s each on 16 vCPUs (AMD EPYC, Intel Xeon)."]}